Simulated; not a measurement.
{"formula": "SrYRh6B4", "space_group": "Pmmm", "property": "magnetic moments under pressure", "method": {"name": "r²SCAN, from cells of slightly less and more volume with the shape and atoms relaxed, at 0 K", "program": "dft", "known_error": "In our tests of r²SCAN on three strongly magnetic metals, the net moment's fall with pressure was within 12% of the measured one in two of them, but three times too small in YFe₂, and in 29 crystals whose d ln m/d ln V was 1 or more, another meta-GGA found no magnetic order in half, and typically differed by a factor of two in the rest."}, "caution": "The crystal's structure or ground state is in some doubt; see the notes after the results.", "values": {"log_moment_slope_with_log_volume": null, "hydrostatic_bulk_modulus_GPa": null}, "structure": {"cell": {"a": 2.948, "b": 5.585, "c": 9.67}, "sites": [["Sr", "1a", 0, 0, 0], ["Y", "1g", 0, 0.5, 0.5], ["Rh", "1d", 0.5, 0, 0.5], ["Rh", "1f", 0.5, 0.5, 0], ["Rh", "4v", 0.5, 0.2551, 0.2574], ["B", "2q", 0, 0, 0.3325], ["B", "2r", 0, 0.5, 0.166]], "relaxed_in": "r²SCAN", "starting_structure": "a calculated one, made by putting other elements into a structure from the Materials Project or the Crystallography Open Database and relaxing it with the learned potential PET-OMat"}, "ground_state": {"method": "r²SCAN", "program": "dft", "energy_above_hull_meV_per_atom": 22, "magnetic_order": "ferromagnetic", "kind_of_order_is_decided_in_this_method": false}, "notes_on_the_results": {"notes": ["Under pressure the cell's shape doesn't follow smoothly, so the numbers that follow may be far off, and don't count as results. With 2% less and more volume (steps of 0.02 in ln V), and the shape and atoms relaxed, in the same magnetic order, the pressure changes by +4.36 and −3.97 GPa, which is a bulk modulus of 208 GPa. Each 1% of volume changes a by 0.28%, b by 0.36% and c by 0.36%. The moments are too weak for a slope, at 0.019 μB per atom. From the squeezed cell to the stretched one, the integral of the spin density's size is 0.019, 0.019 and 0.019 μB per atom.", "The remaining notes are on the crystal's structure and ground state.", "The magnetic order is undecided, since no order with opposed spins was tried. DFT often gives a metal weak moments that the real one lacks, so this one's may not be real."]}, "run_times": {"this_property": ["r²SCAN relaxation in a fixed cell, 8 runs (12 atoms, 546 k-points, spin-polarised, 3 steps): 25 to 50 s each on 16 vCPUs, summing to 4.8 min."]}}